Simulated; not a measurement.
{"material": "amorphous Hf₆₁Si₃₉ oxide", "nominal_atomic_percent": {"Hf": 20.33, "O": 66.67, "Si": 13.0}, "how_its_cells_were_made": "The learned potential PET-MAD-S 1.6 cooled 6 melts of about 100 atoms (starting temperature 4200 to 4500 K) at 92 to 99 K/ps, with its pressure corrected to DFT's, to 45% of their starting temperature, and then to 300 K in a few ps. VASP, in r²SCAN+rVV10 without spin, then relaxed each glass's atoms and volume at 0 K. Springs kept the hot anions from pairing. So fast a quench leaves more disorder than a real glass has, and the composition may really crystallise or unmix.", "cell": "Number 4 of 6. One cell's values scatter about the glass's.", "atoms_in_the_cell": {"Hf": 20, "O": 66, "Si": 13}, "structure": {"method": "A learned potential's quench, last relaxed in r²SCAN+rVV10 by our DFT code.", "cubic_cell_side_angstrom": 10.901, "positions_angstrom": {"Hf": [[1.21, 3.97, 2.76], [4.49, 1.12, 2.3], [5.84, 5.58, 7.11], [5.93, 9.34, 7.68], [6.31, 2.32, 7.45], [2.52, 1.54, 7.85], [9.76, 7.96, 8.64], [0.56, 5.04, 10.49], [8.98, 10.76, 6.24], [3.81, 3.3, 5.31], [5.06, 6.38, 3.36], [8.42, 4.42, 9.45], [0.65, 4.22, 7.15], [2.48, 6.6, 5.26], [10.66, 1.7, 10.45], [7.7, 7.84, 5.33], [2.89, 7.43, 1.39], [6.99, 2.45, 0.55], [8.66, 5.25, 1.82], [10.47, 8.35, 3.4]], "O": [[9.58, 5.45, 0.02], [3.96, 4.32, 10.31], [9.12, 8.79, 10.38], [9.35, 7.71, 1.87], [7.15, 9.73, 6.09], [6.48, 8.63, 9.44], [1.54, 8.71, 8.11], [0.44, 3.24, 0.5], [5.83, 3.68, 5.9], [4.04, 9.05, 7.47], [7.32, 7.05, 0.43], [1.27, 8.73, 2.05], [7.71, 3.2, 4.36], [4.31, 5.67, 1.55], [2.29, 4.59, 4.36], [3.08, 6.6, 9.13], [0.35, 0.15, 0.67], [7.88, 1.39, 6.82], [2.21, 10.87, 6.84], [3.53, 1.17, 9.55], [8.74, 2.34, 10.15], [7.06, 5.72, 5.39], [9.49, 9.7, 7.79], [3.11, 7.08, 3.36], [6.99, 5.33, 2.98], [4.35, 1.97, 6.91], [2.01, 2.94, 6.45], [2.29, 8.56, 5.57], [0.69, 1.76, 8.77], [9.25, 9.25, 4.7], [7.21, 4.15, 7.89], [2.81, 3.41, 1.7], [9.5, 7.13, 6.61], [6.39, 8.04, 3.73], [6.51, 7.51, 6.97], [7.33, 9.38, 1.58], [5.04, 4.39, 3.87], [0.49, 7.03, 9.54], [1.68, 5.88, 1.01], [8.62, 3.09, 1.91], [10.27, 4.36, 8.72], [6.8, 1.51, 2.45], [8.24, 6.6, 8.96], [5.27, 10.37, 3.04], [5.19, 3.04, 1.35], [3.95, 1.89, 4.02], [4.1, 4.62, 7.63], [2.5, 8.54, 10.64], [10.43, 4.99, 2.61], [5.97, 2.45, 9.54], [4.9, 8.08, 1.75], [0.61, 2.24, 3.47], [7.3, 4.4, 0.22], [0.33, 10.53, 3.25], [4.46, 6.29, 5.49], [1.48, 5.92, 6.85], [1.86, 4.33, 8.97], [5.82, 0.3, 8.48], [10.25, 4.69, 5.68], [10.68, 0.75, 5.62], [9.05, 6.74, 4.15], [5.56, 0.66, 0.35], [9.1, 1.07, 3.68], [2.74, 0.16, 1.91], [5.76, 6.07, 9.15], [0.47, 6.96, 4.56]], "Si": [[5.1, 1.04, 9.76], [2.54, 9.32, 6.94], [1.28, 10.4, 1.84], [6.63, 4.41, 4.45], [6.83, 7.09, 9.73], [3.36, 5.0, 9.0], [10.71, 1.0, 4.05], [8.3, 8.34, 0.78], [1.97, 7.76, 9.35], [4.05, 4.15, 1.01], [5.97, 9.07, 2.46], [10.08, 6.24, 5.34], [8.07, 2.19, 3.17]]}}, "density": {"method": "The volume that VASP's r²SCAN+rVV10 gave after the learned potential's quench.", "known_error": "It was 4% from the measured density (root mean square) in 45 oxide glasses and dense films.", "g_per_cm3": 6.4}, "thermal_conductivity": {"method": "Calculated by the harmonic theory of Allen and Feldman, in r²SCAN+rVV10 without spin, by our plane-wave PAW DFT code. That relaxed the cell's atoms again at its volume, to 0.003 eV/Å, and found its force constants by perturbation theory, at 500 eV and Γ. They were interpolated to 4×4×4 wavevectors, with the long-ranged forces of the Born charges. A mode's diffusivity sums its couplings to the others by the heat flux, and we gave that sum's delta function a Gaussian's standard deviation of 1.3 meV, which is four spacings of the lower half of the modes. The modes have Bose–Einstein statistics, and the structure is frozen at every temperature. Anharmonicity, the long free paths of sound waves, any electrons' heat and a film's interfaces are left out.", "known_error": "It usually reads low, and it failed its check on films. For about 55 bulk oxide glasses at room temperature, it gave a median 0.8 of the measured value, and 0.65 to 1.1 for eight in ten. About a quarter of those were measured as diffusivities, which we multiplied by our own heat capacities. For 19 oxide and nitride films the median was 0.8 too, but that range was 0.5 to 1.6, and it predicted the changes between one laboratory's films no better than assuming none. In–Zn and In–Ga–Zn oxides read 0.45 to 0.75, and no oxide of Hf or Zr could be checked. Other temperatures are nearly unchecked, and the cold values can be much lower still, as Si₃N₄'s was at 100 K.", "at_300_k_w_per_m_k": 0.637, "along_x_y_and_z_at_300_k_w_per_m_k": [0.66, 0.555, 0.697], "by_temperature_w_per_m_k": {"100 K": 0.332, "150 K": 0.444, "200 K": 0.527, "250 K": 0.59, "300 K": 0.637, "400 K": 0.701, "500 K": 0.74, "600 K": 0.764}}, "dielectric_response": {"method": "Perturbation theory in r²SCAN+rVV10 by our DFT code, on a shifted 2×2×2 mesh, with the ions' part from the harmonic modes at Γ. One soft mode can dominate that part in a cell.", "known_error": "These weren't themselves checked against measurements. In 356 oxide cells both constants were a median 2% above those of a method in VASP, whose static constant erred by about 25% against measured oxides. That one was 1.6 to 1.8 times too high for five of nine films with much La or Zr, and only 0.4 to 0.6 of the four highest measured constants, those of Nb₂O₅, SrTa₂O₆, LaLuO₃ and a bismuth borate.", "electronic_dielectric_constant": 3.38, "static_dielectric_constant": 10.7, "mean_born_charges_e": {"Hf": 4.72, "O": -2.11, "Si": 3.46}}, "run_times": ["r²SCAN+rVV10 relaxation, perturbation theory with a field and Allen–Feldman sums in our DFT code (99 atoms): 609 s on 16 vCPUs (AMD EPYC)."]}